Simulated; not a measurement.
{"series": "Core levels of the products of the adsorption of BCl3 on Ge(100)", "what_changes": "how the surface is ended", "about": "These values are gathered from the members' own records, and the series may have further members that aren't given here. A pair of members is compared in the methods that have both. The methods disagree on it if two put it in opposite orders, each by more than any stated margin, and it's otherwise too close to tell if one is within that margin. Signs are counted likewise. A percentage is null where the mean size is within the margin. Agreement between methods doesn't show that they're right.", "quantities": [{"quantity": "B 1s binding energy from the clean face's vacuum level, in eV", "methods_and_checks": ["Plane-wave PAW DFT in VASP 6.6.1, as the difference of total energies with and without a core hole, corrected on a surface for the hole's periodic images. Each functional takes the same structure, which r²SCAN+rVV10 in our DFT code relaxed, mostly from a learned potential's proposal. Each element's binding energies are tied to one measured line, so the functionals' agreement on their size shows little, and it's their changes between members that test them. The runs have a frozen core, and on our test molecules r²SCAN's 2p shifts of Al, Si, P and S were on average 6 to 7% larger than all-electron PySCF's, by up to 0.6 eV, and some metals' were off by as large a share or more. A small shift whose initial- and final-state parts nearly cancel can be off by a larger one. A member with unlike atoms of an element gives the sort that its note names. Unless the quantity names an element, that atom can be of another element from one member to the next, as the one that binds comes first. Outside metals each face has its own zero, its vacuum level, so a change of binding energy between faces includes that of their potentials, and spectra wouldn't show it as it stands. Members can differ in their site and coverage, and their own records have the known errors."], "members": [{"member": "bare Ge(100), with buckled dimers (p(2×2))", "note": "1s of B in BCl2, bonded to 2 Cl, and to Ge of the surface; its own record has a doubt; its sort is unchecked against measurements. Its energy was slow to settle, probably as electrons drifted into a level that the hole pulls down, so every functional's value may include some or all of that transfer.", "r²SCAN": 195.91, "HSE06": 195.98, "PBEsol": 196.04}, {"member": "Ge(100)-(2×1), with one OH and one H on each dimer, and every OH on the same side of the row", "note": "1s of B in BCl2, bonded to 2 Cl, and to O of the surface; its own record has a doubt; its sort is unchecked against measurements. Its energy was slow to settle, probably as electrons drifted into a level that the hole pulls down, so every functional's value may include some or all of that transfer.", "r²SCAN": 197.47, "HSE06": 197.45, "PBEsol": 197.43}], "agreement": {"margin": 0.1, "all methods": {"on_each_member's_sign": {"agree": 2, "disagree": 0}, "on_each_pair's_order": {"agree": 1, "disagree": 0}}, "HSE06 against r²SCAN": {"on_each_member's_sign": {"agree": 2, "disagree": 0}, "on_each_pair's_order": {"agree": 1, "disagree": 0}, "mean_difference": 0.025, "mean_absolute_difference_as_percent_of_the_mean_size": 0.0, "mean_absolute_difference_in_changes_between_members_as_percent_of_their_mean_size": 5.8}, "PBEsol against r²SCAN": {"on_each_member's_sign": {"agree": 2, "disagree": 0}, "on_each_pair's_order": {"agree": 1, "disagree": 0}, "mean_difference": 0.045, "mean_absolute_difference_as_percent_of_the_mean_size": 0.0, "mean_absolute_difference_in_changes_between_members_as_percent_of_their_mean_size": 10.9}}}, {"quantity": "shift from free BCl3's B bonded to 3 Cl, in eV", "methods_and_checks": ["Plane-wave PAW DFT in VASP 6.6.1, as the difference of total energies with and without a core hole, corrected on a surface for the hole's periodic images. Each functional takes the same structure, which r²SCAN+rVV10 in our DFT code relaxed, mostly from a learned potential's proposal. Each element's binding energies are tied to one measured line, so the functionals' agreement on their size shows little, and it's their changes between members that test them. The runs have a frozen core, and on our test molecules r²SCAN's 2p shifts of Al, Si, P and S were on average 6 to 7% larger than all-electron PySCF's, by up to 0.6 eV, and some metals' were off by as large a share or more. A small shift whose initial- and final-state parts nearly cancel can be off by a larger one. A member with unlike atoms of an element gives the sort that its note names. Unless the quantity names an element, that atom can be of another element from one member to the next, as the one that binds comes first. Outside metals each face has its own zero, its vacuum level, so a change of binding energy between faces includes that of their potentials, and spectra wouldn't show it as it stands. Members can differ in their site and coverage, and their own records have the known errors."], "members": [{"member": "bare Ge(100), with buckled dimers (p(2×2))", "note": "1s of B in BCl2, bonded to 2 Cl, and to Ge of the surface; counted from free BCl3's B bonded to 3 Cl; its own record has a doubt; its sort is unchecked against measurements. Its energy was slow to settle, probably as electrons drifted into a level that the hole pulls down, so every functional's value may include some or all of that transfer.", "r²SCAN": -4.07, "HSE06": -4.0, "PBEsol": -3.94}, {"member": "Ge(100)-(2×1), with one OH and one H on each dimer, and every OH on the same side of the row", "note": "1s of B in BCl2, bonded to 2 Cl, and to O of the surface; counted from free BCl3's B bonded to 3 Cl; its own record has a doubt; its sort is unchecked against measurements. Its energy was slow to settle, probably as electrons drifted into a level that the hole pulls down, so every functional's value may include some or all of that transfer.", "r²SCAN": -2.52, "HSE06": -2.53, "PBEsol": -2.55}], "agreement": {"margin": 0.1, "all methods": {"on_each_member's_sign": {"agree": 2, "disagree": 0}, "on_each_pair's_order": {"agree": 1, "disagree": 0}}, "HSE06 against r²SCAN": {"on_each_member's_sign": {"agree": 2, "disagree": 0}, "on_each_pair's_order": {"agree": 1, "disagree": 0}, "mean_difference": 0.03, "mean_absolute_difference_as_percent_of_the_mean_size": 1.2, "mean_absolute_difference_in_changes_between_members_as_percent_of_their_mean_size": 5.2}, "PBEsol against r²SCAN": {"on_each_member's_sign": {"agree": 2, "disagree": 0}, "on_each_pair's_order": {"agree": 1, "disagree": 0}, "mean_difference": 0.05, "mean_absolute_difference_as_percent_of_the_mean_size": 2.4, "mean_absolute_difference_in_changes_between_members_as_percent_of_their_mean_size": 10.3}}}, {"quantity": "Cl 2p3/2 binding energy from the clean face's vacuum level, in eV", "methods_and_checks": ["Plane-wave PAW DFT in VASP 6.6.1, as the difference of total energies with and without a core hole, corrected on a surface for the hole's periodic images. Each functional takes the same structure, which r²SCAN+rVV10 in our DFT code relaxed, mostly from a learned potential's proposal. Each element's binding energies are tied to one measured line, so the functionals' agreement on their size shows little, and it's their changes between members that test them. The runs have a frozen core, and on our test molecules r²SCAN's 2p shifts of Al, Si, P and S were on average 6 to 7% larger than all-electron PySCF's, by up to 0.6 eV, and some metals' were off by as large a share or more. A small shift whose initial- and final-state parts nearly cancel can be off by a larger one. A member with unlike atoms of an element gives the sort that its note names. Unless the quantity names an element, that atom can be of another element from one member to the next, as the one that binds comes first. Outside metals each face has its own zero, its vacuum level, so a change of binding energy between faces includes that of their potentials, and spectra wouldn't show it as it stands. Members can differ in their site and coverage, and their own records have the known errors."], "members": [{"member": "bare Ge(100), with buckled dimers (p(2×2))", "note": "2p3/2 of Cl, bonded to Ge of the surface; its sort is unchecked against measurements", "r²SCAN": 203.08, "HSE06": 203.03, "PBEsol": 203.06}, {"member": "Ge(100)-(2×1), with one OH and one H on each dimer, and every OH on the same side of the row", "note": "2p3/2 of Cl, bonded to Ge of the surface; its sort is unchecked against measurements", "r²SCAN": 203.28, "HSE06": 203.29, "PBEsol": 203.25}], "agreement": {"margin": 0.1, "all methods": {"on_each_member's_sign": {"agree": 2, "disagree": 0}, "on_each_pair's_order": {"agree": 1, "disagree": 0}}, "HSE06 against r²SCAN": {"on_each_member's_sign": {"agree": 2, "disagree": 0}, "on_each_pair's_order": {"agree": 1, "disagree": 0}, "mean_difference": -0.02, "mean_absolute_difference_as_percent_of_the_mean_size": 0.0, "mean_absolute_difference_in_changes_between_members_as_percent_of_their_mean_size": 30.0}, "PBEsol against r²SCAN": {"on_each_member's_sign": {"agree": 2, "disagree": 0}, "on_each_pair's_order": {"agree": 1, "disagree": 0}, "mean_difference": -0.025, "mean_absolute_difference_as_percent_of_the_mean_size": 0.0, "mean_absolute_difference_in_changes_between_members_as_percent_of_their_mean_size": 5.0}}}, {"quantity": "shift from free BCl3's Cl bonded to B, in eV", "methods_and_checks": ["Plane-wave PAW DFT in VASP 6.6.1, as the difference of total energies with and without a core hole, corrected on a surface for the hole's periodic images. Each functional takes the same structure, which r²SCAN+rVV10 in our DFT code relaxed, mostly from a learned potential's proposal. Each element's binding energies are tied to one measured line, so the functionals' agreement on their size shows little, and it's their changes between members that test them. The runs have a frozen core, and on our test molecules r²SCAN's 2p shifts of Al, Si, P and S were on average 6 to 7% larger than all-electron PySCF's, by up to 0.6 eV, and some metals' were off by as large a share or more. A small shift whose initial- and final-state parts nearly cancel can be off by a larger one. A member with unlike atoms of an element gives the sort that its note names. Unless the quantity names an element, that atom can be of another element from one member to the next, as the one that binds comes first. Outside metals each face has its own zero, its vacuum level, so a change of binding energy between faces includes that of their potentials, and spectra wouldn't show it as it stands. Members can differ in their site and coverage, and their own records have the known errors."], "members": [{"member": "bare Ge(100), with buckled dimers (p(2×2))", "note": "2p3/2 of Cl, bonded to Ge of the surface; counted from free BCl3's Cl bonded to B; its sort is unchecked against measurements", "r²SCAN": -3.79, "HSE06": -3.86, "PBEsol": -3.8}, {"member": "Ge(100)-(2×1), with one OH and one H on each dimer, and every OH on the same side of the row", "note": "2p3/2 of Cl, bonded to Ge of the surface; counted from free BCl3's Cl bonded to B; its sort is unchecked against measurements", "r²SCAN": -3.59, "HSE06": -3.6, "PBEsol": -3.62}], "agreement": {"margin": 0.1, "all methods": {"on_each_member's_sign": {"agree": 2, "disagree": 0}, "on_each_pair's_order": {"agree": 1, "disagree": 0}}, "HSE06 against r²SCAN": {"on_each_member's_sign": {"agree": 2, "disagree": 0}, "on_each_pair's_order": {"agree": 1, "disagree": 0}, "mean_difference": -0.04, "mean_absolute_difference_as_percent_of_the_mean_size": 1.1, "mean_absolute_difference_in_changes_between_members_as_percent_of_their_mean_size": 30.0}, "PBEsol against r²SCAN": {"on_each_member's_sign": {"agree": 2, "disagree": 0}, "on_each_pair's_order": {"agree": 1, "disagree": 0}, "mean_difference": -0.02, "mean_absolute_difference_as_percent_of_the_mean_size": 0.5, "mean_absolute_difference_in_changes_between_members_as_percent_of_their_mean_size": 10.0}}}, {"quantity": "shift from the substrate's own line, of a surface atom that the species has changed, in eV", "methods_and_checks": ["Plane-wave PAW DFT in VASP 6.6.1, as the difference of total energies with and without a core hole, corrected on a surface for the hole's periodic images. Each functional takes the same structure, which r²SCAN+rVV10 in our DFT code relaxed, mostly from a learned potential's proposal. Each element's binding energies are tied to one measured line, so the functionals' agreement on their size shows little, and it's their changes between members that test them. The runs have a frozen core, and on our test molecules r²SCAN's 2p shifts of Al, Si, P and S were on average 6 to 7% larger than all-electron PySCF's, by up to 0.6 eV, and some metals' were off by as large a share or more. A small shift whose initial- and final-state parts nearly cancel can be off by a larger one. A member with unlike atoms of an element gives the sort that its note names. Unless the quantity names an element, that atom can be of another element from one member to the next, as the one that binds comes first. Outside metals each face has its own zero, its vacuum level, so a change of binding energy between faces includes that of their potentials, and spectra wouldn't show it as it stands. Members can differ in their site and coverage, and their own records have the known errors."], "members": [{"member": "bare Ge(100), with buckled dimers (p(2×2))", "note": "3d5/2 of surface Ge bonded to 3 Ge, and to B of the species; its sort is unchecked against measurements", "r²SCAN": 0.02, "HSE06": 0.05, "PBEsol": 0.01}, {"member": "Ge(100)-(2×1), with one OH and one H on each dimer, and every OH on the same side of the row", "note": "3d5/2 of surface Ge bonded to 3 Ge, and to Cl of the species; its sort is unchecked against measurements", "r²SCAN": 0.61, "HSE06": 0.62, "PBEsol": 0.54}], "agreement": {"margin": 0.1, "all methods": {"on_each_member's_sign": {"agree": 1, "disagree": 0, "too_close_to_tell": 1}, "on_each_pair's_order": {"agree": 1, "disagree": 0}}, "HSE06 against r²SCAN": {"on_each_member's_sign": {"agree": 1, "disagree": 0, "too_close_to_tell": 1}, "on_each_pair's_order": {"agree": 1, "disagree": 0}, "mean_difference": 0.02, "mean_absolute_difference_as_percent_of_the_mean_size": 6.3, "mean_absolute_difference_in_changes_between_members_as_percent_of_their_mean_size": 3.4}, "PBEsol against r²SCAN": {"on_each_member's_sign": {"agree": 1, "disagree": 0, "too_close_to_tell": 1}, "on_each_pair's_order": {"agree": 1, "disagree": 0}, "mean_difference": -0.04, "mean_absolute_difference_as_percent_of_the_mean_size": 12.7, "mean_absolute_difference_in_changes_between_members_as_percent_of_their_mean_size": 10.2}}}]}